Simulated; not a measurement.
{"formula": "Tb3Cu3Sb4", "space_group": "I-43d", "property": "point defect", "of": {"defect": "interstitial Tb"}, "method": {"name": "r²SCAN supercell at one k-point, searched from several starting structures in PBEsol, corrected for its size, and set against HSE06's band edges, with the 4f electrons of Tb held in the core, as many as Tb³⁺ has", "program": "VASP 6.6.1, with our DFT code for the band edges and the permittivity, and pydefect 0.10.1 for the correction", "known_error": "This sort of defect wasn't checked systematically, but donors' levels deeper than 0.1 eV were 0.4 eV from measured ones on average, and anion vacancies' 0.6 eV; any level at which the 4f shell of Tb gains or loses an electron is missing, and so is any charge that needs one; formation energies were 0.5 eV off for Schottky and Frenkel pairs, nearly all in halides, and a like calculation of neutral oxygen vacancies was 0.8 eV off."}, "notes": ["Charges from +3 to −1 were calculated, in a supercell of 60 atoms whose images lie 9.6 Å apart. There, at one mean-value k-point, away from Γ, VASP relaxed 16 defect structures with PBEsol, and then, with r²SCAN, the best at each charge that the defect held. A relaxation stops, often at its first step in the second functional, once it is predicted to gain under 4 meV more in the first or 8 meV in the second, and that gain is counted. One that runs out of steps may have up to 50 meV left. The size correction (after Kumagai and Oba) uses a static permittivity of 27, from our DFT code's perturbation theory with r²SCAN. That functional gives this crystal a direct gap of only 0.46 eV, so the permittivity is a rough one, from a coarse k-mesh that avoids the points of high symmetry.", "Each charge's spin was chosen at a k-point that splits degenerate levels, and in PBEsol unless another came close there, so a higher one may be the true one. Only its likeliest places were calculated, so a lower one may have been missed. Only the nearest neighbours are listed, so longer bonds may be left out.", "The remaining notes are on the crystal's structure and ground state.", "Tb is calculated as trivalent, with its 4f electrons held in the core, so their moment and levels are left out. Its PAW file is pslibrary's, regenerated with an added f projector that was set by agreement with VASP.", "With spin–orbit coupling a gap in r²SCAN is usually too narrow, so it needn't be nearer the real one than the gap without.", "The ground state's values with spin–orbit coupling are our DFT code's without it, plus the changes that VASP finds in r²SCAN, since our DFT code can't add it with our PAW files that hold 4f electrons in the core."], "caution": "The crystal's structure or ground state is in some doubt; see the notes after the results.", "structure": {"cell": {"a": 9.564}, "sites": [["Tb", "12a", 0.375, 0, 0.25], ["Cu", "12b", 0.875, 0, 0.25], ["Sb", "16c", 0.0787, 0.0787, 0.0787]], "relaxed_in": "r²SCAN", "starting_structure": "a calculated one from the Materials Project"}, "values": {"host_band_gap_eV": 0.58, "stable_charges": null, "transition_levels": [{"charges": "+3/+2", "above_valence_band_eV": 0.43, "below_conduction_band_eV": 0.15}, {"charges": "+2/+1", "above_valence_band_eV": null, "below_conduction_band_eV": null}], "formation_energy_with_fermi_level_at_valence_band_top_eV": {"+3": 4.91, "+2": 5.34, "+1": null}, "formation_energy_with_fermi_level_in_mid_gap_eV": 5.78, "growth_for_these_energies": {"favours_the_defect": "most", "chemical_potentials_from_elements_at_0_K_eV": {"Tb": -2.7}, "in_equilibrium_with": ["elemental Cu", "solid TbSb from the Materials Project"]}, "opposite_growth": {"chemical_potentials_from_elements_at_0_K_eV": {"Tb": -2.79}, "in_equilibrium_with": ["elemental Cu", "solid TbCuSb₂ from the Materials Project"], "adds_to_formation_energy_eV": 0.1}, "unpaired_electrons_outside_4f_shells": {"+3": 2, "+2": null}}, "ground_state": {"method": "r²SCAN", "program": "our DFT code", "energy_above_hull_meV_per_atom": 0, "magnetic_order_without_4f_moments": "none"}, "notes_on_the_results": {"notes": ["Aligned by the mean electrostatic potential, HSE06's valence-band top lies 0.16 eV below r²SCAN's, and its conduction-band bottom 0.01 eV above r²SCAN's, whose gap is 0.41 eV with the supercell's settings. These values leave out spin–orbit coupling, which narrows the ground state's gap by 0.10 eV. The 4f electrons of Tb are held in the core, so any band edge, level or trapping that they would bring is left out. Unless it is said below, a deep level stays put while those edges move, so its depth changes by that edge's shift.", "The level (+2/+1) isn't given: a further electron may well be held like the one before it, but this method can't show how deeply. It isn't known whether the defect can turn negative.", "At a charge of +3, with two unpaired electrons and 58% of the atoms' spin on three Tb, it has 5 Sb at 2.83 to 3.36 Å, 5 Cu at 3.05 to 3.35 Å and 3 Tb at 3.19 to 3.21 Å, and one Sb atom has moved 1.7 Å away from it. At a charge of +2, with three unpaired electrons, it has 5 Sb at 2.78 to 3.34 Å, 5 Cu at 3.06 to 3.36 Å and 3 Tb at 3.21 Å, and one Sb atom has moved 1.7 Å away from it.", "From its element at 0 K, whatever else that would form, it costs 2.70 eV less.", "The spin isn't settled, since with one unpaired electron the charge of +2 lies only about 0.02 eV higher than with three.", "These further numbers aren't settled. By r²SCAN's own states, at +3, +2, +1, 0 and −1, (+2/+1) lies 0.11 eV inside the conduction band, and (+1/0) lies 0.26 eV inside the conduction band. A carrier in a wide orbital is counted from its band edge there, and moves with it from r²SCAN to HSE06. The energy of so spread an electron depends on the cell. At its one k-point, the perfect crystal's lowest empty level lies 0.48 eV above the conduction-band bottom.", "A separate search, for the crystal's doping limits, found this defect lower, with a formation energy at the valence-band top of 4.66 eV at a charge of +4. So which charges are stable isn't settled, nor is any level or energy that this undercuts. Whether a charge more negative than +1 is stable isn't known, since that turns on an energy that this method can't give.", "These numbers aren't settled, and are only for information. The charges that came out stable are +3, +2, +1 and 0. With the Fermi level at the valence-band top, the formation energy came out at 5.90 eV or less at a charge of +1, 6.47 eV or less at 0 and 7.83 eV at −1. A bound isn't a run's energy, but that of the next charge with a weakly bound carrier added.", "The remaining notes are on the crystal's structure and ground state.", "The ground state's band edges weren't searched for again with spin–orbit coupling, so its gap with that may be too wide.", "Without spin–orbit coupling, a narrow gap in r²SCAN of a compound of Sb, Te, Hg or Tl can be too wide as well as too narrow."]}, "run_times": {"this_property": ["Our DFT code, r²SCAN single point (20 atoms, 3×3×3 k-mesh): 27 s on 4 vCPUs (Intel Xeon).", "Our DFT code, HSE06 single point with band energies (20 atoms, 32 k-points, bands at 1 k-point): 5.8 min on 16 vCPUs (Intel Xeon).", "Our DFT code, r²SCAN single point with band energies (20 atoms, 4×4×4 k-mesh, bands at 4 k-points): 62 s on 4 vCPUs (Intel Xeon).", "Our DFT code, r²SCAN DFPT permittivity and Born charges with their ground state (20 atoms, 3×3×3 k-mesh): 4.4 min on 16 vCPUs (AMD EPYC).", "Our DFT code, r²SCAN DFPT Γ-point phonons with their ground state (20 atoms, 3×3×3 k-mesh): 13 min on 16 vCPUs (AMD EPYC).", "pydefect, finite-size charge corrections, 20 runs: 2 to 3 s each on 4 vCPUs, summing to 44 s.", "Its runs, timed or not, include those on the perfect crystal, and any on an element, but not those behind its hull of competing phases."]}}